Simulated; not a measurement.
{"formula": "NaSi3BO8", "space_group": "P-1", "property": "relaxed structure and ground state", "method": {"name": "optB88-vdW", "program": "VASP 6.6.1", "in_general": "The crystal is relaxed with density functional theory in VASP, a plane-wave PAW code, using optB88-vdW, a nonlocal van der Waals functional, with spin. DFT starts from a learned potential's guess (PET-MAD or PET-OMat) where that lies near the starting structure, and from the starting structure too where the guess goes far. A few collinear magnetic orders are tried wherever a moment survives, and the relaxation keeps the starting symmetry unless such an order lowers it. All this is at 0 K, for perfectly ordered crystals, without zero-point energy, spin–orbit coupling or a Hubbard U. VASP gives the energies, forces and stresses, and our own optimiser moves the atoms and the cell, with the stress corrected for the finite cutoff."}, "values": {"volume_Å3_per_atom": 11.42, "density_g_per_cm3": 2.75, "formation_energy_eV_per_atom": -2.813, "band_gap_eV": 5.27, "least_direct_gap_eV": 5.38, "magnetic_order": "none"}, "structure": {"cell": {"a": 6.848, "b": 7.21, "c": 7.474, "alpha": 115.65, "beta": 100.66, "gamma": 106.85}, "sites": [["Na", "2i", 0.1312, 0.2635, 0.247], ["Si", "2i", 0.2094, 0.8162, 0.1963], ["Si", "2i", 0.3198, 0.8007, 0.6], ["Si", "2i", 0.354, 0.5439, 0.817], ["B", "2i", 0.2219, 0.1717, 0.8523], ["O", "2i", 0.0036, 0.1415, 0.8725], ["O", "2i", 0.2019, 0.7055, 0.3472], ["O", "2i", 0.2131, 0.9403, 0.7522], ["O", "2i", 0.2337, 0.6494, 0.9796], ["O", "2i", 0.2717, 0.2749, 0.7273], ["O", "2i", 0.2745, 0.5657, 0.6058], ["O", "2i", 0.3822, 0.3127, 0.0752], ["O", "2i", 0.4169, 0.0647, 0.3279]], "relaxed_in": "optB88-vdW", "starting_structure": "a measured one from the Crystallography Open Database", "before_relaxation": {"space_group": "P-1", "cell": {"a": 6.808, "b": 7.206, "c": 7.439, "alpha": 115.3, "beta": 100.71, "gamma": 106.94}, "sites": [["Na", "2i", 0.133, 0.2657, 0.2507], ["Si", "2i", 0.2097, 0.8155, 0.1962], ["Si", "2i", 0.3203, 0.8046, 0.601], ["Si", "2i", 0.3544, 0.5492, 0.8202], ["B", "2i", 0.2215, 0.1737, 0.8505], ["O", "2i", 0.0037, 0.144, 0.8714], ["O", "2i", 0.206, 0.7088, 0.3492], ["O", "2i", 0.2116, 0.9438, 0.746], ["O", "2i", 0.2336, 0.651, 0.9812], ["O", "2i", 0.2733, 0.2833, 0.7303], ["O", "2i", 0.2757, 0.5744, 0.6118], ["O", "2i", 0.3829, 0.309, 0.0718], ["O", "2i", 0.4171, 0.0601, 0.3241]]}}, "measured": ["Measured at an unlisted temperature: a = 6.808 Å, b = 7.206 Å, c = 7.439 Å, α = 115.30°, β = 100.71° and γ = 106.94° (Fleet, American Mineralogist 77, 76, 1992; COD 9001401). The relaxed volume is 0.8% larger. In the measured cell, the relaxed fractional coordinates put every atom within 0.07 Å of its measured place."], "notes_on_the_results": {"notes": ["Relaxed NaSi₃BO₈: space group P-1, 26 atoms in the primitive cell, 11.42 Å³ per atom, 2.75 g/cm³", "Neighbours: Na has 7 O (5 at 2.36 to 2.46 and 2 at 2.80 to 2.86 Å) [1 more O at 3.13 Å]. Si1, Si2 and Si3 have 4 O at 1.61 to 1.66 Å [SiO₄ tetrahedron, angles 103 to 115°]. B has 4 O (1 at 1.46, 1 at 1.48 and 2 at 1.49 Å). O1 has 1 B at 1.49 Å, 1 Si at 1.61 Å (B–O–Si 142°) and 2 Na at 2.43 and 2.46 Å. O2 and O8 have 2 Si at 1.63 to 1.64 Å (135 to 145° apart) and 1 Na at 2.80 to 2.86 Å. O3 and O7 have 1 B at 1.48 to 1.49 Å, 1 Si at 1.61 to 1.62 Å (B–O–Si 134 to 138°) and 1 Na at 2.36 to 2.39 Å. O4 has 2 Si at 1.62 and 1.63 Å (158° apart). O5 has 1 B at 1.46 Å and 1 Si at 1.62 Å (B–O–Si 124°). O6 has 2 Si at 1.65 and 1.66 Å (127° apart) and 1 Na at 2.37 Å. The shortest Na–B distance is 2.96 Å, Si–Si 2.97 Å, Na–Si 3.26 Å and Na–Na 3.57 Å.", "Formation energy: −2.813 eV per atom, from bcc Na (space group Im-3m), Si (space group Fd-3m), α-rhombohedral B (space group R-3m) and O₂ molecules.", "Magnetism: no moments survive from a start with parallel spins.", "Band gap (optB88-vdW): 5.27 eV, indirect, from the zone-boundary point k = (0.5, −0.5, 0) to Γ. The least direct gap is 5.38 eV, at Γ. Here k is in the reciprocal axes of the conventional cell."]}, "run_times": {"this_calculation": ["The learned potential PET-MAD, first guess at the structure, which DFT may not use (26 atoms): 19 s on 4 vCPUs (Intel Xeon).", "VASP, optB88-vdW single point, 2 runs (26 atoms): 84 s (3×3×3 k-mesh, spin-polarised, light settings) and 2.2 min (80 k-points) on 32 vCPUs (AMD EPYC).", "The learned potential PET-OMat, finite-difference Hessian to precondition DFT's relaxation (26 atoms): 19 s on 4 vCPUs (AMD EPYC).", "VASP, optB88-vdW relaxation (26 atoms, 3×3×3 k-mesh, 3 steps): 3.3 min on 32 vCPUs (AMD EPYC).", "VASP, optB88-vdW single point with band energies (26 atoms, 36 k-points, bands at 184 k-points): 5.1 min on 32 vCPUs (AMD EPYC).", "Together these used 6.4 vCPU-hours."]}}